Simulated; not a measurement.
{"formula": "AgMg2AlSe4", "space_group": "I-42m", "property": "point defect", "of": {"defect": "N on Se's site"}, "method": {"name": "r²SCAN+rVV10 supercell at one k-point, searched from several starting structures in PBEsol, corrected for its size, and set against HSE06's band edges", "program": "VASP 6.6.1, with our DFT code for the band edges and the permittivity, and pydefect 0.10.1 for the correction", "known_error": "Twenty-four acceptors' levels were 0.26 eV from measured ones on average, and mostly too deep, and localised holes were up to 0.8 eV too deep; formation energies were 0.5 eV off for Schottky and Frenkel pairs, nearly all in halides, and a like calculation of neutral oxygen vacancies was 0.8 eV off."}, "notes": ["Charges from +3 to −1 were calculated, in a supercell of 48 atoms whose images lie 11.0 Å apart. There, at one mean-value k-point, away from Γ, VASP relaxed 15 defect structures with PBEsol, and then, with r²SCAN+rVV10, the best at each charge that the defect held. A relaxation stops, often at its first step in the second functional, once it is predicted to gain under 4 meV more in the first or 8 meV in the second, and that gain is counted. One that runs out of steps may have up to 50 meV left. The size correction (after Kumagai and Oba) uses a static permittivity of 7.2 to 7.4 by axis.", "N₂ is taken as no richer than at 1000 K and 1 bar, and all else is at 0 K.", "The remaining notes are on the crystal's structure and ground state.", "r²SCAN+rVV10 puts Cu's and Ag's filled d levels too high, so such a compound's gap is typically 0.6 to 1.1 eV too narrow, and can close."], "caution": "Some of these results are doubtful; see the notes after them.", "values": {"host_band_gap_eV": 2.91, "stable_charges": [0, -1], "further_charges_may_be_stable": true, "transition_levels": [{"charges": "0/-1", "above_valence_band_eV": 0.74, "below_conduction_band_eV": 2.17, "kind": "hole localised at the defect"}], "formation_energy_with_fermi_level_at_valence_band_top_eV": {"0": 3.27, "-1": 4.01}, "formation_energy_with_fermi_level_in_mid_gap_eV": 2.56, "growth_for_these_energies": {"favours_the_defect": "most", "chemical_potentials_from_elements_at_0_K_eV": {"N": -1.03, "Se": -0.22}, "in_equilibrium_with": ["the phases into which the crystal would decompose, in its place", "N₂ gas at 1000 K and 1 bar", "solid AgAlSe₂ from the Materials Project", "solid Ag₂Se from the Materials Project", "solid AlN from the Materials Project"]}, "unpaired_electrons": {"0": 1, "-1": 0}, "capture_of_a_carrier": {"charge_before": 0, "captures": "electron", "zero_phonon_line_eV": 2.17, "relaxation_energy_eV": 0.31, "mean_phonon_energy_meV": 44, "huang_rhys_factor": 7.2, "classical_barrier_to_nonradiative_capture_eV": 2.75, "emission_peak_if_radiative_eV": 1.86, "emission_width_at_300_K_eV": 0.33}}, "structure": {"cell": {"a": 5.972, "c": 11.287}, "sites": [["Ag", "2a", 0, 0, 0], ["Mg", "4d", 0, 0.5, 0.25], ["Al", "2b", 0, 0, 0.5], ["Se", "8i", 0.2305, 0.2305, 0.3775]], "relaxed_in": "r²SCAN+rVV10", "starting_structure": "a calculated one from the Alexandria database"}, "ground_state": {"method": "r²SCAN+rVV10", "program": "our DFT code", "energy_above_hull_meV_per_atom": 10, "magnetic_order": "none"}, "notes_on_the_results": {"notes": ["Aligned by the mean electrostatic potential, HSE06's valence-band top lies 0.43 eV below r²SCAN+rVV10's, and its conduction-band bottom 0.12 eV above r²SCAN+rVV10's, whose gap is 2.35 eV with the supercell's settings. Unless it is said below, a deep level stays put while those edges move, so its depth changes by that edge's shift.", "At the level (0/−1) the hole is localised on and around one Ag (one with 1 N and 3 Se neighbours). Its energy is taken from the orbital that it empties, in the distorted cell with that orbital filled, since r²SCAN would spread it out, and moves with the valence-band top from r²SCAN to HSE06. It isn't known whether the defect can turn positive, since no starting structure put a second hole into the first one's distortion.", "At a charge of −1, it has 1 Al at 1.81 Å, 2 Mg at 2.02 Å and 1 Ag at 2.27 Å, where Se had 1 Al at 2.39 Å, 2 Mg at 2.56 Å and 1 Ag at 2.66 Å. At a charge of 0 the defect has the localised hole. 39% of its orbital is on one Ag, with 24% on one N and 15% in all on two Se nearby. The Ag's bond to N, of 2.27 Å, shortens by 0.05 Å, and its 3 bonds to Se, of 2.80 to 2.87 Å, shorten by between 0.01 and 0.14 Å. The Ag moves 0.19 Å relative to those neighbours.", "These energies put the crystal 10 meV per atom above its competing phases of other formulas, which is within the functional's error, so it is taken as level with them, which narrows the chemical potentials' range or fixes them.", "At a charge of 0 the defect can capture an electron from the conduction-band bottom, which frees 2.17 eV. The atoms then move, by 3.1 amu^½ Å in mass-weighted distance, and give 0.31 eV to phonons, so the emission peaks at 1.86 eV. Of that relaxation, 0.11 eV is the correction for the cell's size, mostly for the ions' polarisation beyond it. The motion and its forces are only those within the cell. By the forces that set off that motion, the phonons' mean energy is 44 meV, and so the Huang–Rhys factor is 7.2. That makes the band 0.27 eV wide at half its height in the cold, and 0.33 eV at 300 K. The two states' parabolas cross 2.8 eV up, which is the classical barrier to capture without light. Any error in HSE06's gap passes into these energies. Stiff modes rule the phonons' mean energy, so the Huang–Rhys factor is a lower bound. In our tests in GaN, this method's emission peaks were 0.15 to 0.9 eV too low.", "Only the nearest neighbours are listed, so longer bonds may be left out. HSE06 often makes so wide a gap too narrow, by a few tenths of an eV or, in the widest, by over 2 eV, so levels may lie further from one edge or both than is given, and one just inside the true gap may be missed. The edges' error also passes into the formation energies of charged states, and of those with a shallow or localised carrier."]}, "run_times": {"this_property": ["Our DFT code, r²SCAN single point, 2 runs (8 atoms): 6 s (75 k-points) and 15 s (200 k-points) on 4 vCPUs (Intel Xeon).", "Our DFT code, r²SCAN single point with band energies, 3 runs (8 atoms): from 6 s (75 k-points, bands at 10 k-points) to 13 s (75 k-points, bands at 50 k-points) on 4 vCPUs (Intel Xeon), summing to 28 s.", "Our DFT code, HSE06 single point with band energies (8 atoms, 75 k-points, bands at 1 k-point): 47 s on 16 vCPUs (AMD EPYC).", "Our DFT code, r²SCAN DFPT Γ-point phonons, permittivity and Born charges with their ground state (8 atoms, 75 k-points, further k-points of its own for the field's response): 67 s on 4 vCPUs (Intel Xeon 6975P-C).", "pydefect, finite-size charge corrections, 22 runs: 3 to 4 s each on 4 vCPUs (AMD EPYC), summing to 73 s.", "Its runs, timed or not, include those on the perfect crystal, and any on an element, but not those behind its hull of competing phases."]}}